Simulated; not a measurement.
{"formula": "Be2Ge2AsP3", "space_group": "C2", "property": "relaxed structure and formation energy", "method": {"name": "r²SCAN", "program": "dft", "known_error": "On compounds other than oxides and halides in our tests, it missed measured formation enthalpies by 0.06 eV per atom and volumes by 1.6% on average. Its competing phases and elements may have used one too. Put on one zero, their energies agreed within 0.13 meV per atom in nine of ten, but about one magnetic run in fifty ended in another state."}, "notes": ["A learned potential took the relaxation's first steps, and DFT finished it. No distortion of lower symmetry was looked for, except any that an order of spins or orbitals brings, so the crystal may be unstable against one.", "The hull is built from a list of measured and predicted phases of these elements, in the same method. Most of those were relaxed by a learned potential and then loosely by DFT, which in a few left the potential's cell as it was.", "A label such as P1 counts that element's sites, in the structure's order.", "The formation energy is relative to hcp Be, diamond Ge, black As (not its usual form) and black P (measured enthalpies usually start from red P or else from white P, which lies higher).", "Our list of phases has no other structure of this formula, so none was compared."], "values": {"formation_energy_eV_per_atom": -0.313, "energy_above_hull_meV_per_atom": 4, "cohesive_energy_eV_per_atom": 3.86, "band_gap_eV": 1.03, "gap_is_direct": false, "least_direct_gap_eV": 1.44, "density_g_per_cm3": 3.81, "volume_Å3_per_atom": 18.02, "magnetic_order": "none", "dimensions_of_bonding": 3, "is_polar": true, "nearest_neighbours_Å": {"Be–P": 2.17, "Be–As": 2.25, "Ge–P": 2.33}, "neighbours": {"Be": "3 P (1 at 2.17 and 2 at 2.18 Å) and 1 As at 2.25 Å [BeP₃As tetrahedron, angles 105 to 113°]", "Ge": "3 P (1 at 2.33 and 2 at 2.34 Å) and 1 As at 2.41 Å [GeP₃As tetrahedron]", "As": "2 Be at 2.25 Å and 2 Ge at 2.41 Å", "P1": "2 Be at 2.17 Å and 2 Ge at 2.33 Å", "P2": "2 Be at 2.18 Å and 2 Ge at 2.34 Å"}, "shortest_distances_of_other_pairs_Å": {"Be–Ge": 3.61, "Be–Be": 3.66, "Ge–Ge": 3.69}, "lowest_mixture_of_other_formulas": [{"formula": "BeGeP2", "space_group": "I-42d", "share_of_atoms": 0.75, "formation_energy_eV_per_atom": -0.341, "structure_is_from": "the Materials Project"}, {"formula": "BeGeAs2", "space_group": "I-42d", "share_of_atoms": 0.25, "formation_energy_eV_per_atom": -0.244, "structure_is_from": "the Materials Project"}], "energy_above_that_mixture_meV_per_atom": 4}, "structure": {"cell": {"a": 11.739, "b": 5.235, "c": 5.241, "beta": 116.47}, "sites": [["Be", "4c", 0.1283, 0, 0.87], ["Ge", "4c", 0.1265, 0.513, 0.3815], ["As", "2a", 0, 0.2265, 0], ["P", "2b", 0, 0.7838, 0.5], ["P", "4c", 0.2499, 0.2571, 0.7739]], "relaxed_in": "r²SCAN", "before_relaxation": {"source": "a calculated one from the Open Quantum Materials Database", "space_group": "C2", "cell": {"a": 11.805, "b": 5.257, "c": 5.262, "beta": 116.42}, "sites": [["Be", "4c", 0.1287, 0, 0.8691], ["Ge", "4c", 0.1265, 0.514, 0.382], ["As", "2a", 0, 0.2221, 0], ["P", "2b", 0, 0.7885, 0.5], ["P", "4c", 0.25, 0.2579, 0.7778]]}}, "notes_on_the_results": {"notes": ["Through its 1 As and 3 P, Be shares corners with 4 Be (Be–P/As–Be 114 to 117°) and 8 Ge. Through its 1 As and 3 P, Ge shares corners with 8 Be and 4 Ge (Ge–P/As–Ge 103 to 105°).", "No moments survive from a start with parallel spins.", "The band gap is indirect, from Γ to a point near k = (0.89, 0, 0). The least direct gap lies at a point near k = (0.07, 0, 0.01). Here k is in the reciprocal axes of the conventional cell.", "At its size, the gap in r²SCAN is typically 20 to 40% too narrow, by our tests, and can be under half the real one."]}, "run_times": {"relaxation_and_ground_state": ["The learned potential PET-MAD, first guess at the structure, which DFT may not use (8 atoms): 13 s on 4 vCPUs (AMD EPYC).", "r²SCAN single point, 2 runs (8 atoms): 16 s (245 k-points) and 33 s (72 k-points, spin-polarised) on 4 vCPUs.", "r²SCAN relaxation, 2 runs (8 atoms): 9 s (72 k-points, 7 steps) and 15 s (245 k-points, 4 steps) on 4 vCPUs.", "r²SCAN single point with band energies, 5 runs (8 atoms, 72 k-points): from 5 s (bands at 11 k-points) to 19 s (bands at 131 k-points) on 4 vCPUs, summing to 46 s.", "Together these used 8.8 vCPU-minutes."]}}